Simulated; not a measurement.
{"formula": "KHF2", "space_group": "I4/mcm", "property": "the electronic and static permittivities, Born charges and optical vibrations at Γ", "method": {"name": "the dielectric response, starting from the crystal as relaxed in r²SCAN0", "program": "our DFT code", "run_in": "r²SCAN0", "as_run": ["Our DFT code calculated the response to a field and the vibrations at Γ by perturbation theory in r²SCAN0, for the relaxed crystal."], "by_quantity": ["birefringence: r²SCAN0, of the electrons alone, at long wavelengths; in size", "refractive index: r²SCAN0, of the electrons alone, at long wavelengths"], "in_general": "Perturbation theory gives the electronic permittivity and, except in most magnets, the Born charges. Where it can't take the ground state's functional, another stands in. Harmonic vibrations give the ions' part. Against measurements, r²SCAN's electronic permittivity was typically 5% off (HSE06's 2%), at worst 31% high or 66% low, and the top frequency 3%. Across 120 crystals, r²SCAN's static permittivity was typically 4% off below 20, and 21% above. Our DFT code gives the electrons' response and force constants. A repeat uses VASP. Our own scripts take slopes where runs give only forces or Berry phases, impose symmetry and sum rules, find the modes, and apply Gonze and Lee's formulas."}, "notes": ["Our DFT code calculated the response to a field and the vibrations at Γ by perturbation theory in r²SCAN0, for the relaxed crystal."], "structure": {"cell": {"a": 5.592, "c": 6.704}, "sites": [["K", "4a", 0, 0, 0.25], ["H", "4d", 0, 0.5, 0], ["F", "8h", 0.1425, 0.6425, 0]], "relaxed_in": "r²SCAN0", "starting_structure": "a measured one from the Crystallography Open Database"}, "values": {"electronic_permittivity": 1.82, "static_permittivity": 6.3, "refractive_index": 1.349, "birefringence": 0.022, "lowest_optical_vibration_at_Γ_in_cm⁻¹": 102, "highest_vibration_at_Γ_without_the_longitudinal_shift_in_cm⁻¹": 1352, "highest_vibration_at_Γ_with_the_longitudinal_shift_in_cm⁻¹": 1688}, "notes_on_the_results": {"notes": ["Electronic permittivity ε∞, with the ions held: 1.84 in the plane of a and b and 1.78 along c, with a mean of 1.82. Well below the gap and above the vibrations, the mean gives a refractive index of 1.349, and the birefringence is 0.022, with the lower index for a field along c.", "Born charges in e, as means over directions: K +1.15, H +0.94 (principal values +0.35, +0.40 and +2.07), F −1.05 (principal values −1.53, −0.84 and −0.77).", "Static permittivity, with the ions free and the cell held: 7.19 in the plane of a and b and 4.43 along c, with a mean of 6.27. Of the 4.45 that the ions add to the mean, 2.06 comes from the vibration at 138 cm⁻¹ (kinetic energy 67% F and 32% K), 0.86 from that at 165 cm⁻¹ (50% K and 49% F) and 0.62 from that at 189 cm⁻¹ (79% F and 18% K). The polar vibrations' mean frequency, weighted by what each adds and taken over inverse squares, is 168 cm⁻¹.", "Optical vibrations at Γ, without the longitudinal shift, in cm⁻¹: 102 (×2), 120, 138* (×2), 152, 155 (×2), 155, 165*, 189* (×2), 210, 664, 674, 1234* (×2), 1284*, 1337, 1352* (×2). Those marked * are infrared-active. The lowest one's kinetic energy is 53% K and 47% F, and the highest one's 98% H. With the field that a long polar wave brings, the highest frequency in any direction is 1688 cm⁻¹."]}, "run_times": {"this_calculation": ["Our DFT code, r²SCAN0 DFPT Γ-point phonons with their ground state (8 atoms, 5×5×5 k-mesh): 4.0 min on 16 vCPUs (AMD EPYC).", "Our DFT code, r²SCAN0 single point (8 atoms, 3×3×3 k-mesh): 5 s on 16 vCPUs (Intel Xeon).", "Our DFT code, r²SCAN0 DFPT permittivity and Born charges with their ground state (8 atoms, 3×3×3 k-mesh): 22 s on 16 vCPUs (AMD EPYC).", "Together these used 71 vCPU-minutes."]}}